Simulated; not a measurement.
{"formula": "Ba2CaIn2O6", "space_group": "I4/mmm", "property": "Seebeck coefficient against doping and temperature", "of": {"carriers": "electrons"}, "method": {"name": "Boltzmann equation at a constant relaxation time, on r²SCAN's bands with spin–orbit coupling", "program": "The DFT code and BoltzTraP2 26.3.1", "known_error": "In our only tests with gaps over 1 eV in r²SCAN, on three oxides and TiCoSb, whose gaps reach 2.2 eV, it fell short of all 14 measured coefficients, typically by a third. Our checks add no k-points between the lines that a note describes, so a value can occasionally be off by several times what they show, above all where many bands cross near an edge, as in a supercell."}, "notes": ["Each mass is that of one parabolic band with as many electrons and the same conductivity or Seebeck coefficient.", "The values without an axis are for grains of all orientations side by side.", "While one sign of carrier conducts, the coefficient depends on how the relaxation time changes with energy, and not on its length. The second set of values has scattering in proportion to the density of states, which in doped crystals missed measurements by more, nearly always falling short, and sometimes had the wrong sign.", "The highest power factor is sought among the dopings of 10¹⁷ to 10²¹ per cm³ that give the coefficient the carriers' own sign, and leave the Fermi level within 0.5 eV of the gap.", "Doping only moves the Fermi level in the static crystal's bands, which is crude at 10²¹ per cm³. Phonon drag and polarons are left out, and whether the crystal can be so doped or so heated isn't calculated.", "The remaining notes are on the crystal's structure and ground state.", "The gap of an oxide of Zn, Cd, In or tetravalent Sn in r²SCAN is often half the real one."], "caution": "Some of these results are doubtful; see the notes after them.", "structure": {"cell": {"a": 4.124, "c": 20.668}, "sites": [["Ba", "4e", 0, 0, 0.1803], ["Ca", "2a", 0, 0, 0], ["In", "4e", 0, 0, 0.4074], ["O", "4e", 0, 0, 0.3054], ["O", "8g", 0, 0.5, 0.0725]], "relaxed_in": "r²SCAN", "starting_structure": "a calculated one from the Open Quantum Materials Database"}, "values": {"net_doping_per_cm3": [1e+18, 1e+19, 1e+20, 1e+21], "seebeck_coefficient_microvolt_per_K": {"300 K": [-366, -180, -59, null], "600 K": [-462, -269, -109, null], "900 K": [-520, -324, -147, null]}, "seebeck_coefficient_with_scattering_by_density_of_states_microvolt_per_K": {"300 K": [-315, -134, -24, null], "600 K": [-403, -211, -66, null], "900 K": [-460, -266, -104, null]}, "seebeck_coefficient_by_axis_microvolt_per_K": {"a": {"300 K": [-368, -183, -63, null], "600 K": [-468, -275, -115, null], "900 K": [-526, -331, -153, null]}, "c": {"300 K": [-355, -168, -26, null], "600 K": [-430, -235, -54, null], "900 K": [-468, -270, -78, null]}}, "conductivity_over_relaxation_time_1e18_per_ohm_m_s": {"300 K": [0.08, 0.78, 6.8, null], "600 K": [0.074, 0.73, 6.6, null], "900 K": [0.069, 0.68, 6.3, null]}, "conductivity_over_relaxation_time_by_axis_1e18_per_ohm_m_s": {"a": {"300 K": [0.1, 0.99, 9.1, null], "600 K": [0.096, 0.95, 8.9, null], "900 K": [0.092, 0.91, 8.7, null]}, "c": {"300 K": [0.039, 0.37, 2.3, null], "600 K": [0.031, 0.3, 1.9, null], "900 K": [0.024, 0.23, 1.5, null]}}, "undoped_seebeck_coefficient_microvolt_per_K": {"900 K": -419}, "undoped_seebeck_coefficient_with_scattering_by_density_of_states_microvolt_per_K": {"900 K": -817}, "undoped_seebeck_coefficient_by_axis_microvolt_per_K": {"a": {"900 K": -374}, "c": {"900 K": -908}}, "undoped_conductivity_over_relaxation_time_1e18_per_ohm_m_s": {"900 K": 0.00052}, "undoped_conductivity_over_relaxation_time_by_axis_1e18_per_ohm_m_s": {"a": {"900 K": 0.00071}, "c": {"900 K": 0.00013}}, "undoped_carriers_of_each_sign_per_cm3": {"900 K": 5500000000000000.0}, "fermi_level_above_the_conduction_band_bottom_eV": {"300 K": [-0.04, 0.03, 0.19, null], "600 K": [-0.15, -0.02, 0.17, null], "900 K": [-0.27, -0.09, 0.15, null]}, "conductivity_mass_in_electron_masses": {"300 K": [0.35, 0.36, 0.41, null], "600 K": [0.38, 0.38, 0.43, null], "900 K": [0.41, 0.41, 0.45, null]}, "seebeck_mass_in_electron_masses": {"300 K": [0.37, 0.37, 0.43, null], "600 K": [0.39, 0.4, 0.43, null], "900 K": [0.41, 0.41, 0.42, null]}, "highest_power_factor_over_relaxation_time_1e10_W_per_m_K2_s": {"300 K": 2.7, "600 K": 7.9, "900 K": 14}, "doping_at_that_power_factor_per_cm3": {"300 K": 2e+19, "600 K": 7e+19, "900 K": 1e+20}, "seebeck_coefficient_at_that_power_factor_microvolt_per_K": {"300 K": -128, "600 K": -129, "900 K": -144}, "gap_of_these_bands_eV": 1.52}, "ground_state": {"method": "r²SCAN", "program": "dft", "energy_above_hull_meV_per_atom": 35, "magnetic_order": "none"}, "notes_on_the_results": {"notes": ["The bands have a gap of 1.52 eV, against a gap of 1.52 eV without spin–orbit coupling.", "Within 0.3 eV of their bottom, the conduction bands have minima at Γ (one valley).", "The sums count the calculated bands' states within 1.2 eV of the band edges, with BoltzTraP2's limit on the Fermi function's argument (fd._FD_XMAX) set to 60. For the second set, our script finds the mean squared velocity at each energy in bins of 0.005 meV, on up to eight randomly shifted k-meshes.", "BoltzTraP2 interpolated the bands from 285 k-points that symmetry leaves distinct, and misses further points near the edges by about 1 meV. The crystal's lattice planes lie up to 10.3 Å apart, so each k-point near a band edge was put on a line of 12 across the zone, at right angles to those planes. As a check, the sums were repeated with lines of half as many, and with a Fourier series that is smoother from one line to the next, each time with other random shifts. That changes the given tables of Seebeck coefficients and conductivities by 1% or less, with a coefficient's size taken as at least 86 μV/K and at most 500.", "The undoped values hang on the gap, and the coefficient above all on the assumption that electrons and holes have the same relaxation time. At 900 K they hold only for a perfect crystal, since a real one's defects can outnumber so few carriers. At 300 and 600 K so few carriers cross the gap that they aren't given.", "A null Seebeck coefficient at one doping is where the Fermi level would lie over 0.5 eV beyond the gap, which wasn't calculated."]}, "run_times": {"this_property": ["r²SCAN+SOC single point with band energies, 3 runs (11 atoms, 64 k-points): from 12 s (bands at 30 k-points) to 16 s (bands at 93 k-points) on 16 vCPUs (Intel Xeon), summing to 42 s.", "r²SCAN+SOC single point with band energies (11 atoms, 64 k-points, bands at 146 k-points): 69 s on 4 vCPUs (Intel Xeon).", "BoltzTraP2, band interpolation and Boltzmann transport, 3 runs (11 atoms, 8 bands): from 11 s (193 irreducible k-points) to 13 s (285 irreducible k-points) on 4 vCPUs (Intel Xeon), summing to 37 s.", "BoltzTraP2, band interpolation and search for valleys (11 atoms, 8 bands, 145 irreducible k-points): 3 s on 4 vCPUs (AMD EPYC).", "Together these used 18 vCPU-minutes."]}}